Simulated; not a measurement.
{"subject": "InAs with Si on 1.56% of the In sites (2.8×10²⁰ cm⁻³)", "series": ["Dopants on 1.56% of the In sites of InAs (2.8×10²⁰ cm⁻³)", "Si on In in InAs"], "host": {"name": "InAs", "space_group": "F-43m", "conventional_vectors_ang": {"a": [6.082, 0.0, 0.0], "b": [0.0, 6.082, 0.0], "c": [0.0, 0.0, 6.082]}, "about": "Its lattice was relaxed beforehand in our DFT code, with r²SCAN+rVV10.", "conduction_edge_at": "Γ", "valence_edge_at": "Γ"}, "cell": {"about": "One neutral dopant in a periodic cell with the undoped lattice, so the dopants form an ordered array, all of them substitutional, with no pairs, clusters or compensating defects. It doesn't show whether so much can be dissolved, or how much of it would be active in a real sample. In particular, one neutral dopant can't form a negative DX centre by taking another's electron.", "formula": "In63As64Si", "nearest_dopants_apart_ang": 17.2, "vectors_ang": [[0.0, 12.165, 12.165], [12.165, 0.0, 12.165], [12.165, 12.165, 0.0]]}, "structure": {"method": "r²SCAN in VASP 6.6.1 (our patched build), on a k-mesh of 3×3×3, through Γ, with our own optimiser. PBEsol first relaxed 6 starts with no symmetry in a cell of 64 atoms: the dopant on its site, with its neighbours moved out or in, with a bond broken in either of two ways, and shaken. r²SCAN then relaxed the lowest few there, each with the symmetry that it nearly had, and the best once more with no symmetry and a bond stretched. The lowest, and up to three others that might be lower at this concentration, were then relaxed in this cell. A form with less symmetry is taken only if it's lower by about 0.03 eV. In r²SCAN, a dopant whose valence differs from the replaced atom's began with a moment, and unless one is given lost it, or was lower without it. A hybrid's own relaxation, which wasn't run, might trap a carrier that this leaves free.", "site": "In site, beside 4 As", "point_group": "-43m", "keeps_the_site's_symmetry": true, "dopant's_move_ang": 0.0, "bonds_ang": ["As 2.418", "As 2.418", "As 2.418", "As 2.418"], "the_replaced_atom's_bonds_ang": ["As 2.634", "As 2.634", "As 2.634", "As 2.634"], "atoms_near_the_dopant_ang": ["Si 0.000 0.000 0.000", "As 1.396 1.396 1.396", "As 1.396 -1.396 -1.396", "As -1.396 1.396 -1.396", "As -1.396 -1.396 1.396"]}, "lattice_strain": {"no_result": "It's left out, as this cell's k-mesh is too coarse. "}, "bands": {"method": "Each method is a self-consistent run in VASP 6.6.1 (our patched build) on the structure above, with a Gaussian smearing of 0.08 eV and no spin–orbit coupling. Our own script unfolds its orbitals by projecting them on the host's Bloch states. A doped cell's band edge is where most of the weight of the host's edge state has gone, so the dopant's own states may lie in the gap beyond it. Where the dopant splits degenerate states, an edge or valley is the mean of those that fold onto one k-point of the cell. Changes are from the same cell with no dopant, and an edge's own shift is against the mean potential at the cores of the host's atoms beyond the dopant's neighbours. A share on an atom is that of the weight within all the atoms' spheres. Carriers count as free where over half of their orbital (or 35%, if that gives a whole number of them) lies on the host's few states nearest the edge, or nearly all on its nearest dozen, and the edge itself holds some. Two filled orbitals that share one such state evenly count as one. The plane waves reach 330 eV, with the PAW files As_GW, In_d_GW and Si_GW. The undoped host's Fermi surface for that many carriers comes from fine k-meshes of its primitive cell, in the same method, at 0 K, and gives the rigid bands' values. The unfolded band's shift and slope at 4 pairs of k-points then give the values with the dopant, and those with the same carriers in a uniform background in its place. Those points lie away from the array's Bragg planes, on HSE06's surface for the nearest of 0.5, 1, 2 or 3 carriers in the cell. An ordered array also slows an orbital just by mixing in the host's states that it folds nearby, as a random alloy wouldn't. So the slope is divided by that which the same mixture of up to 14 of the nearest would have in the rigid bands. The Fermi level and the edges keep the array's repulsion between those states, except among nearly level ones, whose mean is taken. The optical mass is ne²/ε₀ωp², with ωp unscreened, so a measured plasma edge lies lower by about √ε∞. It has no enhancement by phonons. None of these functionals has the carriers' dynamical screening, which narrows a real doped crystal's gap, and only the hybrid has part of their exchange. The absorption edge is the lowest vertical transition that the carriers don't block, whether or not it's allowed, with no excitons or band tails. The band that holds no carriers is taken to shift as its edge does. The array folds host states near the conduction edge onto each other, and the dopant's self-consistent potential mixes them. The scattering potential is the root-mean-square matrix element between those that first become nearly level, about 1.25 eV from the edge and 0.45 Å⁻¹ apart, times the cell's volume. Where a second band is nearly level at the same wavevector, the mean includes the element with it too, which may be zero by symmetry. In the Born approximation the rate of scattering between them goes as its square. It isn't a mobility, and says nothing of scattering between other states. It's left out where the dopant mixes them strongly with further levels.", "known_error": "The masses missed our check against measured plasma energies: for 10 pairs of host and dopant, HSE06's median error was 32%, and the meta-GGAs' 19 to 34%. In HSE06, Mo in In₂O₃ got no mass, and counts as a miss. P in Ge was within 1%, Sn in In₂O₃ about 10% too light, C in GaAs 45% too heavy, and Nb in SrTiO₃ 65% too light. Two labs' masses for Al in ZnO themselves differ by a factor of 1.8. The rise of the absorption edge, or of the Fermi level over the valence edge, missed our check: for 10 donors in oxides and GaN, HSE06's was always above the measured one, by a median of 0.24 eV, or 82%, and the meta-GGAs' by 0.23 to 0.29 eV. It had the right order in 39 of the 41 pairs of one lab's samples that differ by over 0.05 eV. The gap's narrowing by carriers missed our check: for Si in β-Ga₂O₃ and Zn in GaAs, HSE06 gave only about 12% of that inferred from measurements, and the meta-GGAs about 5%. In our tests on F in ZnO and Al in Si, a cutoff of 620 eV with finer grids moved the meta-GGAs' change of gap, Fermi level and mass by at most 1%. For Al in 54 atoms of Si, a finer k-mesh moved HSE06's by 3%, 1% and under 1%. The array's shape matters. For 147 dopants in two shapes of cell, scaled to one concentration, r²SCAN's change of gap differed by a median of 0.012 eV (28% of it), and for one in ten by over 0.04 eV, or more than its own size. Between two shapes of cell, for 120 donors and acceptors in r²SCAN, the dopant's effect on the Fermi level differed by a median of 0.006 eV (2% of its depth), and for one in ten by over 0.04 eV (9%). Its effect on the mass differed by under 4% of the mass for nine in ten. ", "r²SCAN, a meta-GGA": {"k_mesh": "3×3×3, through Γ", "spin": "It was run without spin.", "outcome": "Each dopant gives 1 free electron to the host's conduction band, or 2.8×10²⁰ cm⁻³.", "gap_change_eV": -0.043, "conduction_edge": {"shift_eV": -0.068, "weight_kept_percent": 97, "on_the_dopant_percent": 1.2}, "valence_edge": {"shift_eV": -0.025, "weight_kept_percent": 98, "on_the_dopant_percent": 0.1}, "free_electrons": {"with_the_dopant": {"fermi_level_above_the_conduction_edge_eV": 1.201, "fermi_level_above_the_valence_edge_eV": 1.287, "absorption_edge's_rise_eV": 1.221, "optical_mass_in_electron_masses": 0.235, "unscreened_plasma_energy_eV": 1.28}, "undoped_in_a_uniform_background": {"gap_change_eV": -0.004, "fermi_level_above_the_conduction_edge_eV": 1.201, "absorption_edge's_rise_eV": 1.259, "optical_mass_in_electron_masses": 0.231, "unscreened_plasma_energy_eV": 1.29}, "undoped_with_rigid_bands": {"fermi_level_above_the_conduction_edge_eV": 1.201, "absorption_edge's_rise_eV": 1.264, "optical_mass_in_electron_masses": 0.231, "unscreened_plasma_energy_eV": 1.29, "states_at_the_fermi_level_per_eV_cm3": 1.8e+21}, "rigid_bands'_change_with_spin_orbit_coupling": {"fermi_level's_depth_eV": -0.001, "optical_mass_percent": 0}}, "band_at_the_fermi_surface": {"slope_over_the_undoped_band's": 0.98, "at_each_pair_of_k_points": [1.01, 1.01, 0.97, 0.97], "with_only_the_seven_nearest_put_down_to_the_array": 0.97, "with_the_array's_own_slowing": 0.93, "weight_kept_percent": 90, "on_the_dopant_percent": 3.7, "mostly_in_its_shell": "s", "on_the_replaced_atom_when_undoped_percent": 1.0}, "scattering_potential_for_electrons_eV_ang3": 190.0, "notes": ["The dopant's effect on the Fermi level's depth is uncertain. Against the uniform background it's +0.00 eV by the sampled k-points, but -0.04 eV by the two cells' own k-meshes, of a depth of 1.20 eV."]}, "TASK, a meta-GGA made for band gaps": {"k_mesh": "3×3×3, through Γ", "spin": "It was run without spin.", "outcome": "Each dopant gives 1 free electron to the host's conduction band, or 2.8×10²⁰ cm⁻³.", "gap_change_eV": -0.052, "conduction_edge": {"shift_eV": -0.078, "weight_kept_percent": 97, "on_the_dopant_percent": 1.5}, "valence_edge": {"shift_eV": -0.026, "weight_kept_percent": 98, "on_the_dopant_percent": 0.1}, "free_electrons": {"with_the_dopant": {"fermi_level_above_the_conduction_edge_eV": 1.135, "fermi_level_above_the_valence_edge_eV": 1.737, "absorption_edge's_rise_eV": 1.156, "optical_mass_in_electron_masses": 0.257, "unscreened_plasma_energy_eV": 1.22}, "undoped_in_a_uniform_background": {"gap_change_eV": -0.011, "fermi_level_above_the_conduction_edge_eV": 1.133, "absorption_edge's_rise_eV": 1.196, "optical_mass_in_electron_masses": 0.253, "unscreened_plasma_energy_eV": 1.23}, "undoped_with_rigid_bands": {"fermi_level_above_the_conduction_edge_eV": 1.131, "absorption_edge's_rise_eV": 1.205, "optical_mass_in_electron_masses": 0.254, "unscreened_plasma_energy_eV": 1.23}}, "band_at_the_fermi_surface": {"slope_over_the_undoped_band's": 0.99, "at_each_pair_of_k_points": [1.0, 1.0, 0.98, 0.98], "with_only_the_seven_nearest_put_down_to_the_array": 0.98, "with_the_array's_own_slowing": 0.95, "weight_kept_percent": 93, "on_the_dopant_percent": 3.5, "mostly_in_its_shell": "s", "on_the_replaced_atom_when_undoped_percent": 0.9}, "scattering_potential_for_electrons_eV_ang3": 200.0, "notes": ["The dopant's effect on the Fermi level's depth is uncertain. Against the uniform background it's +0.00 eV by the sampled k-points, but -0.04 eV by the two cells' own k-meshes, of a depth of 1.13 eV."]}, "LAK, a meta-GGA made for gaps and bonding": {"k_mesh": "3×3×3, through Γ", "spin": "It was run without spin.", "outcome": "Each dopant gives 1 free electron to the host's conduction band, or 2.8×10²⁰ cm⁻³.", "gap_change_eV": -0.054, "conduction_edge": {"shift_eV": -0.077, "weight_kept_percent": 96, "on_the_dopant_percent": 1.6}, "valence_edge": {"shift_eV": -0.023, "weight_kept_percent": 98, "on_the_dopant_percent": 0.1}, "free_electrons": {"with_the_dopant": {"fermi_level_above_the_conduction_edge_eV": 1.076, "fermi_level_above_the_valence_edge_eV": 1.611, "absorption_edge's_rise_eV": 1.087, "optical_mass_in_electron_masses": 0.246, "unscreened_plasma_energy_eV": 1.25}, "undoped_in_a_uniform_background": {"gap_change_eV": -0.004, "fermi_level_above_the_conduction_edge_eV": 1.072, "absorption_edge's_rise_eV": 1.133, "optical_mass_in_electron_masses": 0.241, "unscreened_plasma_energy_eV": 1.26}, "undoped_with_rigid_bands": {"fermi_level_above_the_conduction_edge_eV": 1.073, "absorption_edge's_rise_eV": 1.138, "optical_mass_in_electron_masses": 0.241, "unscreened_plasma_energy_eV": 1.26, "states_at_the_fermi_level_per_eV_cm3": 1.8e+21}}, "band_at_the_fermi_surface": {"slope_over_the_undoped_band's": 0.98, "at_each_pair_of_k_points": [1.02, 1.01, 0.95, 0.97], "with_only_the_seven_nearest_put_down_to_the_array": 0.96, "with_the_array's_own_slowing": 0.92, "weight_kept_percent": 89, "on_the_dopant_percent": 4.3, "mostly_in_its_shell": "s", "on_the_replaced_atom_when_undoped_percent": 0.9}, "scattering_potential_for_electrons_eV_ang3": 210.0, "notes": ["The dopant's effect on the Fermi level's depth is uncertain. Against the uniform background it's +0.00 eV by the sampled k-points, but -0.04 eV by the two cells' own k-meshes, of a depth of 1.08 eV."]}, "no_result": {"HSE06": "It wasn't run in this cell."}}, "run_times": ["PBEsol relaxation of a doped cell in VASP, 6 runs (64 atoms): 215 to 490 s each on 8 vCPUs (AMD EPYC, Intel Xeon).", "r²SCAN relaxation of a doped cell in VASP, 4 runs (64 to 128 atoms): 662 to 3,952 s each on 32 vCPUs (AMD EPYC, Intel Xeon).", "r²SCAN bands of the doped cell in VASP (128 atoms): 2,518 s on 32 vCPUs (Intel Xeon).", "r²SCAN bands of the undoped cell in VASP (128 atoms): 3,696 s on 32 vCPUs (AMD EPYC).", "r²SCAN bands of the undoped cell with carriers in a uniform background in VASP (128 atoms): 5,140 s on 32 vCPUs (AMD EPYC).", "TASK bands of the doped cell in VASP (128 atoms): 3,822 s on 32 vCPUs (AMD EPYC).", "TASK bands of the undoped cell in VASP (128 atoms): 4,519 s on 32 vCPUs (AMD EPYC).", "TASK bands of the undoped cell with carriers in a uniform background in VASP (128 atoms): 4,598 s on 32 vCPUs (AMD EPYC).", "LAK bands of the doped cell in VASP (128 atoms): 2,269 s on 32 vCPUs (Intel Xeon).", "LAK bands of the undoped cell in VASP (128 atoms): 5,405 s on 32 vCPUs (AMD EPYC).", "LAK bands of the undoped cell with carriers in a uniform background in VASP (128 atoms): 4,293 s on 32 vCPUs (AMD EPYC).", "r²SCAN stress of the doped cell in VASP (128 atoms): 2,657 s on 32 vCPUs (AMD EPYC).", "r²SCAN stress of the undoped cell in VASP (128 atoms): 3,291 s on 32 vCPUs (AMD EPYC)."]}